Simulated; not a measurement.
{"formula": "Ba2PrRuO6", "space_group": "C2/m", "property": "infrared spectrum", "method": {"name": "r²SCAN, from the harmonic vibrations at Γ and the Born charges, with those charges from Berry phases, and with the electronic permittivity in HSE06", "program": "our DFT code", "known_error": "In our tests of r²SCAN on 200 measured infrared and Raman lines of 41 crystals, half of the frequencies were within 1.6% and nine in ten within 7%, soft ones worst, but no intensity was compared with a measurement; none of those tests used our PAW files with 4f in the core or was on a magnet."}, "notes": ["By symmetry, the optical modes are 7Ag + 5Bg, seen in Raman spectra alone; and 6Au + 9Bu, seen in infrared spectra alone.", "Only a few kinds of bond are examined in naming a mode's motion, so it may also stretch others.", "The magnetic order has less symmetry than the atoms, and the modes are averaged over its domains, so any splitting that it causes is left out.", "The lines are at their harmonic, transverse frequencies. Stability away from Γ wasn't calculated. Intensities are areas, averaged over directions and for a mole of the formula as it's written. A relative one has the largest as 100, and is null where symmetry forbids the line. Brackets give the direction of the field that is absorbed. Only the main shares of the kinetic energy are given.", "The remaining notes are on the crystal's structure and ground state.", "Pr is calculated as trivalent, with its 4f electrons held in the core, so their moment and levels are left out. Its PAW file is pslibrary's, regenerated with an added f projector that was set by agreement with VASP.", "Pr's filled 4f level can really lie above the anions' bands, and narrow the gap greatly.", "r²SCAN can choose the wrong magnetic order, or give one to a crystal that really has none."], "caution": "Some of these results are doubtful; see the notes after them.", "values": {"infrared_active_lines": 15, "strongest_line_cm-1": 506, "its_intensity_km_per_mol": 2663, "total_intensity_km_per_mol": 13655, "highest_polar_longitudinal_frequency_cm-1": 706, "lines": [{"frequency_cm-1": 49, "symmetry": "Bg", "relative_intensity": null, "raman_active": true, "kinetic_energy": "O 100%", "motion": "turns RuO₆ groups"}, {"frequency_cm-1": 56, "symmetry": "Bg", "relative_intensity": null, "raman_active": true, "kinetic_energy": "O 92%", "motion": "turns RuO₆ groups"}, {"frequency_cm-1": 96, "symmetry": "Bg", "relative_intensity": null, "raman_active": true, "kinetic_energy": "Ba 92%"}, {"frequency_cm-1": 96, "symmetry": "Ag", "relative_intensity": null, "raman_active": true, "kinetic_energy": "Ba 99%"}, {"frequency_cm-1": 99, "symmetry": "Au (∥ b)", "relative_intensity": 12, "raman_active": false, "kinetic_energy": "Ba 54%, O 21%"}, {"frequency_cm-1": 101, "symmetry": "Ag", "relative_intensity": null, "raman_active": true, "kinetic_energy": "Ba 94%"}, {"frequency_cm-1": 103, "symmetry": "Bu (⊥ b)", "relative_intensity": 11, "raman_active": false, "kinetic_energy": "Ba 54%, O 19%"}, {"frequency_cm-1": 113, "symmetry": "Bu (⊥ b)", "relative_intensity": 9, "raman_active": false, "kinetic_energy": "Ba 55%, Pr 15%, O 15%"}, {"frequency_cm-1": 142, "symmetry": "Ag", "relative_intensity": null, "raman_active": true, "kinetic_energy": "O 94%", "motion": "turns RuO₆ groups"}, {"frequency_cm-1": 181, "symmetry": "Bu (⊥ b)", "relative_intensity": 32, "raman_active": false, "kinetic_energy": "Pr 61%, O 31%"}, {"frequency_cm-1": 182, "symmetry": "Au (∥ b)", "relative_intensity": 29, "raman_active": false, "kinetic_energy": "Pr 61%, O 32%"}, {"frequency_cm-1": 189, "symmetry": "Bu (⊥ b)", "relative_intensity": 36, "raman_active": false, "kinetic_energy": "Pr 58%, O 32%"}, {"frequency_cm-1": 234, "symmetry": "Au (∥ b)", "relative_intensity": 0, "raman_active": false, "kinetic_energy": "O 99%", "motion": "bends RuO₆ groups"}, {"frequency_cm-1": 241, "symmetry": "Au (∥ b)", "relative_intensity": 1, "raman_active": false, "kinetic_energy": "O 99%", "motion": "bends RuO₆ groups"}, {"frequency_cm-1": 267, "symmetry": "Bu (⊥ b)", "relative_intensity": 0, "raman_active": false, "kinetic_energy": "O 99%", "motion": "bends RuO₆ groups"}, {"frequency_cm-1": 340, "symmetry": "Au (∥ b)", "relative_intensity": 26, "raman_active": false, "kinetic_energy": "Ru 55%, O 41%", "motion": "bends RuO₆ groups"}, {"frequency_cm-1": 343, "symmetry": "Bu (⊥ b)", "relative_intensity": 29, "raman_active": false, "kinetic_energy": "Ru 55%, O 42%", "motion": "bends RuO₆ groups"}, {"frequency_cm-1": 347, "symmetry": "Bg", "relative_intensity": null, "raman_active": true, "kinetic_energy": "O 99%", "motion": "bends RuO₆ groups"}, {"frequency_cm-1": 347, "symmetry": "Bu (⊥ b)", "relative_intensity": 34, "raman_active": false, "kinetic_energy": "Ru 52%, O 44%", "motion": "bends RuO₆ groups"}, {"frequency_cm-1": 353, "symmetry": "Ag", "relative_intensity": null, "raman_active": true, "kinetic_energy": "O 100%", "motion": "bends RuO₆ groups"}, {"frequency_cm-1": 360, "symmetry": "Ag", "relative_intensity": null, "raman_active": true, "kinetic_energy": "O 100%", "motion": "bends RuO₆ groups"}, {"frequency_cm-1": 503, "symmetry": "Bu (⊥ b)", "relative_intensity": 98, "raman_active": false, "kinetic_energy": "O 93%", "motion": "stretches Ru–O antisymmetrically"}, {"frequency_cm-1": 506, "symmetry": "Au (∥ b)", "relative_intensity": 100, "raman_active": false, "kinetic_energy": "O 93%", "motion": "stretches Ru–O antisymmetrically"}, {"frequency_cm-1": 514, "symmetry": "Bu (⊥ b)", "relative_intensity": 95, "raman_active": false, "kinetic_energy": "O 93%", "motion": "stretches Ru–O antisymmetrically"}, {"frequency_cm-1": 554, "symmetry": "Ag", "relative_intensity": null, "raman_active": true, "kinetic_energy": "O 100%", "motion": "stretches Ru–O antisymmetrically"}, {"frequency_cm-1": 557, "symmetry": "Bg", "relative_intensity": null, "raman_active": true, "kinetic_energy": "O 100%", "motion": "stretches Ru–O antisymmetrically"}, {"frequency_cm-1": 752, "symmetry": "Ag", "relative_intensity": null, "raman_active": true, "kinetic_energy": "O 100%", "motion": "stretches Ru–O symmetrically"}]}, "structure": {"cell": {"a": 10.431, "b": 6.018, "c": 6.075, "beta": 125.27}, "sites": [["Ba", "4i", 0.2482, 0, 0.7453], ["Pr", "2a", 0, 0, 0], ["Ru", "2d", 0, 0.5, 0.5], ["O", "4i", 0.2731, 0, 0.2229], ["O", "8j", 0.0266, 0.2706, 0.3007]], "relaxed_in": "r²SCAN", "starting_structure": "a calculated one from the Materials Project"}, "ground_state": {"method": "r²SCAN", "program": "our DFT code", "energy_above_hull_meV_per_atom": 0, "magnetic_order_without_4f_moments": "antiferromagnetic"}, "notes_on_the_results": {"notes": ["The field's k-mesh was a little too coarse. So HSE06's response is corrected by half of the change that PBEsol+U shows from that mesh to a converged one, since HSE06's electronic permittivity changed by about that share in our tests. Uncorrected, the mean electronic permittivity is 4.99. In our tests HSE06's electronic permittivity was 5% below the measured one in MnO, and 7 to 25% below PBEsol+U's in four oxides.", "The second strongest line, at 503 cm⁻¹, is 98% as strong as the strongest, so a small error could make them change places.", "The Born charges, as means over directions and each element's atoms, are 2.70 for Ba, 5.55 for Pr, 6.23 for Ru and −2.86 for O. A line's dipole needn't follow from the mean Born charges, since their principal values run from −5.04 to −1.72 for O.", "The remaining notes are on the crystal's structure and ground state.", "Without a U, the gap in r²SCAN of a compound with moments on an open d shell can be several times too narrow.", "The ground state leaves out spin–orbit coupling, which is strong on Ru, and can change or remove the moments, and with them the order and any gap."]}, "run_times": {"this_property": ["Our DFT code, r²SCAN finite-difference Γ-point phonons with their ground state (20 atoms, 72 k-points, spin-polarised): 35 min on 16 vCPUs (AMD EPYC).", "Our DFT code, r²SCAN single point with Berry-phase polarisation, 31 runs (20 atoms, 180 k-points, spin-polarised): 18 to 75 s each on 16 vCPUs, summing to 24 min.", "Our DFT code, HSE06 single point (20 atoms, 24 k-points, spin-polarised): 5.5 min on 16 vCPUs (Intel Xeon).", "Our DFT code, HSE06 DFPT permittivity and Born charges with their ground state (20 atoms, 24 k-points, spin-polarised): 26 min on 32 vCPUs (Intel Xeon).", "Our DFT code, PBEsol+U single point (20 atoms, 36 k-points, spin-polarised): 26 s on 4 vCPUs (AMD EPYC).", "Our DFT code, PBEsol+U single point (20 atoms, 108 k-points, spin-polarised): 22 s on 16 vCPUs (AMD EPYC).", "Our DFT code, PBEsol+U single point with band energies, 2 runs (20 atoms, 108 k-points, spin-polarised): 23 s (bands at 30 k-points) and 56 s (bands at 131 k-points) on 16 vCPUs.", "Our DFT code, PBEsol+U DFPT permittivity and Born charges with their ground state (20 atoms, 24 k-points, spin-polarised): 1.9 min on 16 vCPUs (AMD EPYC).", "Our DFT code, PBEsol+U DFPT permittivity and Born charges with their ground state (20 atoms, 72 k-points, 288-point k-mesh for the field's response in a reduced basis, spin-polarised): 4.7 min on 32 vCPUs (Intel Xeon).", "Together these used 35 vCPU-hours."]}}